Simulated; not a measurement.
{"material": "amorphous Hf₀.₉Si₀.₁O₁.₄₅N₀.₃₆ on Si", "family": "amorphous insulators on silicon, germanium and other cubic channels", "design": {"channel": "Si", "host": "Hf", "guest": "Si", "share": 0.1, "nitrogen": 0.2}, "what": "one periodic stack of amorphous Hf₀.₉Si₀.₁O₁.₄₅N₀.₃₆ and Si(001), with two interfaces", "formula": "Hf37N18O71Si92", "method": "A stack is periodic, with two abrupt interfaces on Si(001), and has no native oxide, interlayer, hydrogen or fixed charge. The insulator has just enough extra anions to take the electrons of the faces' cut bonds. The insulator was melted and quenched between the faces by the learned potential PET-MAD, with every mass set to 25 u, under restraints that keep the channel whole, its back bonds free of anions, the anions apart and the film unpolarised. Then r²SCAN relaxed it for up to about eight steps at one k-point, with the channel's inner planes held, and lined up the two sides by the potentials at their atoms. The insulator's edges are medians over 6 cells of the glass alone, which PET-MAD quenched and r²SCAN relaxed. They are from PBE0 with 1/ε∞ of exact exchange, in one snapshot of PET-MAD's zero-point and 300 K vibrations. The channel's edges are HSE06's at r²SCAN's lattice, with the valence edge raised as spin–orbit coupling raises r²SCAN's. The code is our DFT code, but for the channel's lattice and spin–orbit shift and the glass's ε∞, which are VASP's.", "check_against_measurements": {"summary": "This method failed its check, against internal photoemission from one group on 12 channels and photoemission from seven groups on silicon. Between channels, a change in the insulator's conduction edge over the channel's valence edge was 0.68 eV off (root mean square), where 0.5 was allowed and predicting no change gives 0.70. A change of insulator was 0.69 eV off for electrons, against 0.64, and 0.87 for holes, against 0.92. Without silica, both were about twice as far off as predicting no change. Against internal photoemission, the conduction edges of insulators other than silica lay 0.5 eV too low on silicon, on average, and 0.5 eV too high on germanium. Barriers for holes were 0.7 eV too high on average, and Al₂O₃'s and HfO₂'s on silicon 0.9 to 2.3 eV too high. Nine of the alloy channels weren't compared, SiGe among them. The channel's gap, which the barrier for electrons subtracts, is unchecked, as are the density, the permittivity and the bonds.", "properties": {}}, "caveats": ["The potential feels no long-range field, and it sets where the ions near the interface end up, and so the interface's dipole. Melting eight pairs again in r²SCAN moved their mean barriers by up to 0.7 eV, and the standard errors leave that out.", "A stack has a gap if r²SCAN gives it over 0.3 eV at its one k-point. The others are averaged in, and the mean is unsound if they are the majority.", "By our own rule, a cell is partly crystallised if its cations' strongest Bragg peak is over half a perfect crystal's. Glassy ones have 0.15 to 0.4 of it, and some lie between.", "The hybrid's gaps of these glasses can miss those of real films by about 2 eV either way. Silica's is 9.9 eV against a measured 8.9 (Afanas'ev and Stesmans, 2000)."], "against_photoemission": "This very pair wasn't compared. In the check's Hf₀.₉Si₀.₁O₂ on Si, the insulator's conduction edge over the channel's valence edge is 0.25 eV below one group's measured value, and the barrier for holes is 0.63 eV above one group's measured value. Nitrogen moves the valence edge, and this design may miss by another amount.", "this_stack": {"electron_barrier_ev": 1.567, "hole_barrier_ev": 2.255, "r2scan_gap_at_one_k_point_ev": 0.367}, "mean_of_all_stacks": {"electron_barrier_ev": 1.272, "hole_barrier_ev": 2.552, "percent_with_a_gap": 80.0}, "partly_crystallised": false, "strongest_bragg_peak_of_the_cations": 0.268, "mean_atom_of_the_channel_faces": {"bonds_to_insulator_anions": 1.875, "bonds_to_insulator_cations": 0.0, "bonds_along_the_face": 0.125, "share_with_under_four_bonds": 0.0}, "largest_force_left_ev_angstrom": 0.072, "quench_ps": 13.8, "structure_from_learned_potential": {"lattice_angstrom": [[10.88, 0.0, 0.0], [0.0, 10.88, 0.0], [0.0, 0.0, 29.751]], "sites_fractional": [["Si", 0.0143, 0.0066, 0.458], ["Si", 0.2108, 0.2132, 0.4624], ["Si", 0.96, 0.4877, 0.4571], ["Si", 0.2719, 0.7498, 0.4557], ["Si", 0.4617, 0.9782, 0.4624], ["Si", 0.7793, 0.2602, 0.4547], ["Si", 0.5424, 0.5443, 0.4529], ["Si", 0.7008, 0.7005, 0.4556], ["Si", 0.1208, 0.3763, 0.417], ["Si", 0.3625, 0.1218, 0.4135], ["Si", 0.1233, 0.8645, 0.4126], ["Si", 0.3818, 0.6207, 0.4079], ["Si", 0.6247, 0.3701, 0.4141], ["Si", 0.8856, 0.1225, 0.4076], ["Si", 0.6205, 0.8774, 0.4172], ["Si", 0.861, 0.6243, 0.4086], ["Si", 0.0057, 0.2547, 0.3653], ["Si", 0.2461, 0.9941, 0.3663], ["Si", 0.9961, 0.7469, 0.366], ["Si", 0.2471, 0.495, 0.3674], ["Si", 0.4952, 0.2467, 0.3684], ["Si", 0.7476, 0.998, 0.3677], ["Si", 0.503, 0.7556, 0.3656], ["Si", 0.7434, 0.4929, 0.3645], ["Si", 0.125, 0.125, 0.32], ["Si", 0.375, 0.375, 0.32], ["Si", 0.125, 0.625, 0.32], ["Si", 0.375, 0.875, 0.32], ["Si", 0.625, 0.125, 0.32], ["Si", 0.875, 0.375, 0.32], ["Si", 0.625, 0.625, 0.32], ["Si", 0.875, 0.875, 0.32], ["Si", 0.0, 0.0, 0.2743], ["Si", 0.25, 0.25, 0.2743], ["Si", 0.0, 0.5, 0.2743], ["Si", 0.25, 0.75, 0.2743], ["Si", 0.5, 0.0, 0.2743], ["Si", 0.75, 0.25, 0.2743], ["Si", 0.5, 0.5, 0.2743], ["Si", 0.75, 0.75, 0.2743], ["Si", 0.125, 0.375, 0.2286], ["Si", 0.375, 0.125, 0.2286], ["Si", 0.125, 0.875, 0.2286], ["Si", 0.375, 0.625, 0.2286], ["Si", 0.625, 0.375, 0.2286], ["Si", 0.875, 0.125, 0.2286], ["Si", 0.625, 0.875, 0.2286], ["Si", 0.875, 0.625, 0.2286], ["Si", 0.0, 0.25, 0.1828], ["Si", 0.25, 0.0, 0.1828], ["Si", 0.0, 0.75, 0.1828], ["Si", 0.25, 0.5, 0.1828], ["Si", 0.5, 0.25, 0.1828], ["Si", 0.75, 0.0, 0.1828], ["Si", 0.5, 0.75, 0.1828], ["Si", 0.75, 0.5, 0.1828], ["Si", 0.125, 0.125, 0.1371], ["Si", 0.375, 0.375, 0.1371], ["Si", 0.125, 0.625, 0.1371], ["Si", 0.375, 0.875, 0.1371], ["Si", 0.625, 0.125, 0.1371], ["Si", 0.875, 0.375, 0.1371], ["Si", 0.625, 0.625, 0.1371], ["Si", 0.875, 0.875, 0.1371], ["Si", 0.0011, 0.0023, 0.0911], ["Si", 0.2504, 0.2485, 0.0914], ["Si", 0.9967, 0.5099, 0.0908], ["Si", 0.2395, 0.7584, 0.0924], ["Si", 0.4989, 0.0064, 0.0876], ["Si", 0.7481, 0.2485, 0.0902], ["Si", 0.5055, 0.5, 0.0922], ["Si", 0.7466, 0.7543, 0.0875], ["Si", 0.1293, 0.3834, 0.0494], ["Si", 0.3684, 0.1323, 0.04], ["Si", 0.1228, 0.8852, 0.0422], ["Si", 0.3808, 0.6403, 0.0542], ["Si", 0.628, 0.377, 0.0431], ["Si", 0.8756, 0.1227, 0.0448], ["Si", 0.6259, 0.8865, 0.0391], ["Si", 0.8795, 0.6356, 0.0402], ["Si", 0.9902, 0.272, 0.0065], ["Si", 0.2675, 0.9823, 0.9922], ["Si", 0.9701, 0.7988, 0.9936], ["Si", 0.273, 0.5049, 0.01], ["Si", 0.469, 0.2909, 0.9971], ["Si", 0.7693, 0.9982, 0.9908], ["Si", 0.4704, 0.7736, 0.0004], ["Si", 0.782, 0.4764, 0.9995], ["O", 0.2076, 0.4663, 0.8935], ["Hf", 0.7715, 0.5341, 0.6428], ["Hf", 0.8275, 0.0651, 0.5374], ["O", 0.2436, 0.6769, 0.5026], ["Hf", 0.3429, 0.4683, 0.6404], ["Hf", 0.4084, 0.5644, 0.9229], ["O", 0.9002, 0.083, 0.7298], ["N", 0.1647, 0.8994, 0.6573], ["O", 0.7102, 0.6983, 0.6142], ["Hf", 0.5694, 0.0084, 0.8311], ["Si", 0.1076, 0.1216, 0.9201], ["O", 0.712, 0.3592, 0.6642], ["O", 0.7278, 0.0934, 0.9506], ["O", 0.2607, 0.8681, 0.5666], ["O", 0.9269, 0.8581, 0.7596], ["O", 0.1894, 0.4201, 0.6826], ["O", 0.9932, 0.9472, 0.8362], ["O", 0.4401, 0.575, 0.5969], ["O", 0.4957, 0.8451, 0.8492], ["Hf", 0.921, 0.8648, 0.8951], ["Hf", 0.8292, 0.7241, 0.7275], ["O", 0.7983, 0.7358, 0.8821], ["Hf", 0.7761, 0.8686, 0.6234], ["Hf", 0.9166, 0.7507, 0.5216], ["O", 0.7665, 0.9837, 0.8604], ["O", 0.0404, 0.396, 0.8363], ["N", 0.8643, 0.3766, 0.4793], ["O", 0.2916, 0.7432, 0.784], ["Si", 0.5349, 0.6086, 0.721], ["O", 0.9427, 0.035, 0.5989], ["Hf", 0.547, 0.3972, 0.83], ["O", 0.2448, 0.9458, 0.8513], ["O", 0.6871, 0.9976, 0.7784], ["N", 0.9093, 0.8191, 0.6724], ["Hf", 0.8729, 0.3639, 0.8061], ["N", 0.7357, 0.6997, 0.5126], ["Hf", 0.0351, 0.674, 0.6372], ["O", 0.4562, 0.0574, 0.8898], ["O", 0.6526, 0.1491, 0.7013], ["O", 0.7243, 0.5174, 0.9521], ["Hf", 0.6047, 0.6245, 0.5577], ["O", 0.3953, 0.9423, 0.6951], ["O", 0.9202, 0.5759, 0.6851], ["O", 0.0435, 0.7742, 0.9448], ["Hf", 0.8888, 0.4198, 0.5487], ["O", 0.4099, 0.0743, 0.6086], ["O", 0.7321, 0.4613, 0.8336], ["Hf", 0.2339, 0.3676, 0.8335], ["O", 0.1482, 0.2229, 0.8821], ["O", 0.5111, 0.5471, 0.5068], ["N", 0.3635, 0.2044, 0.708], ["O", 0.9818, 0.5734, 0.5037], ["O", 0.9221, 0.5934, 0.7711], ["O", 0.6773, 0.6, 0.7007], ["O", 0.4879, 0.3281, 0.6387], ["Hf", 0.0556, 0.5263, 0.7349], ["Hf", 0.1088, 0.9335, 0.5927], ["O", 0.8908, 0.3732, 0.9863], ["Hf", 0.2792, 0.7976, 0.7149], ["O", 0.4337, 0.7046, 0.7017], ["O", 0.5437, 0.6147, 0.7757], ["O", 0.0462, 0.3465, 0.5629], ["O", 0.2091, 0.6218, 0.6145], ["Hf", 0.8318, 0.2482, 0.7082], ["Hf", 0.7888, 0.153, 0.8908], ["O", 0.8582, 0.3235, 0.89], ["N", 0.4616, 0.0434, 0.777], ["O", 0.138, 0.6732, 0.7037], ["Hf", 0.7354, 0.5707, 0.8898], ["O", 0.4812, 0.0196, 0.5145], ["N", 0.7031, 0.4692, 0.5791], ["O", 0.159, 0.9169, 0.7495], ["O", 0.6212, 0.9425, 0.6463], ["Hf", 0.1798, 0.2812, 0.7255], ["O", 0.5055, 0.2422, 0.9472], ["Hf", 0.0264, 0.3734, 0.9047], ["N", 0.8253, 0.2415, 0.5733], ["Hf", 0.0078, 0.2168, 0.6053], ["Hf", 0.022, 0.9514, 0.7053], ["O", 0.4692, 0.4809, 0.7027], ["Hf", 0.1421, 0.8502, 0.8144], ["Hf", 0.6514, 0.3003, 0.5963], ["O", 0.0584, 0.7386, 0.8594], ["O", 0.867, 0.185, 0.8192], ["Si", 0.395, 0.1754, 0.765], ["N", 0.6191, 0.2125, 0.8615], ["O", 0.2814, 0.3577, 0.5957], ["O", 0.9272, 0.5459, 0.603], ["O", 0.5053, 0.6702, 0.962], ["N", 0.2148, 0.0244, 0.9399], ["N", 0.1073, 0.112, 0.4803], ["N", 0.7114, 0.9493, 0.5639], ["Hf", 0.5809, 0.9764, 0.7174], ["O", 0.9749, 0.5431, 0.9146], ["O", 0.2949, 0.2601, 0.5038], ["Hf", 0.3511, 0.2197, 0.5644], ["O", 0.2306, 0.5894, 0.9676], ["O", 0.489, 0.781, 0.5624], ["O", 0.4921, 0.2957, 0.7731], ["O", 0.527, 0.2468, 0.5541], ["O", 0.1866, 0.4379, 0.7703], ["O", 0.2618, 0.2171, 0.788], ["Hf", 0.4273, 0.676, 0.8263], ["Hf", 0.5446, 0.3067, 0.7024], ["N", 0.9332, 0.9305, 0.4993], ["N", 0.3196, 0.7024, 0.8889], ["O", 0.9843, 0.3378, 0.7444], ["O", 0.1251, 0.1254, 0.6927], ["N", 0.9868, 0.7848, 0.583], ["O", 0.0638, 0.2365, 0.9582], ["N", 0.5462, 0.5556, 0.876], ["O", 0.3739, 0.4891, 0.8215], ["O", 0.9701, 0.0654, 0.9096], ["O", 0.4047, 0.3035, 0.869], ["O", 0.7439, 0.3438, 0.7548], ["Hf", 0.3133, 0.6971, 0.5641], ["O", 0.3798, 0.4151, 0.9821], ["Hf", 0.8612, 0.0116, 0.7954], ["Hf", 0.1332, 0.64, 0.9093], ["Hf", 0.2891, 0.0635, 0.6617], ["O", 0.7343, 0.1537, 0.4894], ["O", 0.1793, 0.1177, 0.6], ["O", 0.3676, 0.8612, 0.4666], ["Si", 0.4924, 0.2025, 0.8951], ["Hf", 0.3508, 0.9001, 0.9023], ["O", 0.9482, 0.2901, 0.6596], ["Hf", 0.5274, 0.9556, 0.5754], ["N", 0.8604, 0.8876, 0.9678], ["N", 0.3751, 0.876, 0.974], ["O", 0.6763, 0.8234, 0.7247]]}, "structure_after_r2scan": {"lattice_angstrom": [[10.88, 0.0, 0.0], [0.0, 10.88, 0.0], [0.0, 0.0, 29.751]], "sites_fractional": [["Si", 0.0167, 0.0027, 0.4583], ["Si", 0.2133, 0.2132, 0.4623], ["Si", 0.9611, 0.4829, 0.4569], ["Si", 0.2735, 0.7471, 0.4563], ["Si", 0.4604, 0.9761, 0.4667], ["Si", 0.7801, 0.2554, 0.4558], ["Si", 0.5413, 0.5448, 0.4542], ["Si", 0.7024, 0.6975, 0.4568], ["Si", 0.1228, 0.3752, 0.4166], ["Si", 0.3669, 0.119, 0.4144], ["Si", 0.126, 0.8619, 0.4121], ["Si", 0.383, 0.6196, 0.4077], ["Si", 0.6238, 0.3689, 0.4159], ["Si", 0.8851, 0.1199, 0.4076], ["Si", 0.6213, 0.877, 0.4193], ["Si", 0.8625, 0.6236, 0.4088], ["Si", 0.005, 0.2531, 0.3661], ["Si", 0.2476, 0.9946, 0.3671], ["Si", 0.9964, 0.7465, 0.3659], ["Si", 0.2475, 0.4953, 0.3672], ["Si", 0.496, 0.2467, 0.3688], ["Si", 0.7469, 0.9968, 0.368], ["Si", 0.5036, 0.7565, 0.3666], ["Si", 0.7425, 0.4916, 0.3656], ["Si", 0.125, 0.125, 0.32], ["Si", 0.375, 0.375, 0.32], ["Si", 0.125, 0.625, 0.32], ["Si", 0.375, 0.875, 0.32], ["Si", 0.625, 0.125, 0.32], ["Si", 0.875, 0.375, 0.32], ["Si", 0.625, 0.625, 0.32], ["Si", 0.875, 0.875, 0.32], ["Si", 0.0, 0.0, 0.2743], ["Si", 0.25, 0.25, 0.2743], ["Si", 0.0, 0.5, 0.2743], ["Si", 0.25, 0.75, 0.2743], ["Si", 0.5, 0.0, 0.2743], ["Si", 0.75, 0.25, 0.2743], ["Si", 0.5, 0.5, 0.2743], ["Si", 0.75, 0.75, 0.2743], ["Si", 0.125, 0.375, 0.2286], ["Si", 0.375, 0.125, 0.2286], ["Si", 0.125, 0.875, 0.2286], ["Si", 0.375, 0.625, 0.2286], ["Si", 0.625, 0.375, 0.2286], ["Si", 0.875, 0.125, 0.2286], ["Si", 0.625, 0.875, 0.2286], ["Si", 0.875, 0.625, 0.2286], ["Si", 0.0, 0.25, 0.1828], ["Si", 0.25, 0.0, 0.1828], ["Si", 0.0, 0.75, 0.1828], ["Si", 0.25, 0.5, 0.1828], ["Si", 0.5, 0.25, 0.1828], ["Si", 0.75, 0.0, 0.1828], ["Si", 0.5, 0.75, 0.1828], ["Si", 0.75, 0.5, 0.1828], ["Si", 0.125, 0.125, 0.1371], ["Si", 0.375, 0.375, 0.1371], ["Si", 0.125, 0.625, 0.1371], ["Si", 0.375, 0.875, 0.1371], ["Si", 0.625, 0.125, 0.1371], ["Si", 0.875, 0.375, 0.1371], ["Si", 0.625, 0.625, 0.1371], ["Si", 0.875, 0.875, 0.1371], ["Si", 0.0016, 0.0009, 0.0912], ["Si", 0.2522, 0.2468, 0.0919], ["Si", 0.9981, 0.5081, 0.0914], ["Si", 0.2405, 0.7565, 0.0928], ["Si", 0.4995, 0.0048, 0.0879], ["Si", 0.7487, 0.2471, 0.0905], ["Si", 0.5052, 0.499, 0.0925], ["Si", 0.7469, 0.7541, 0.0884], ["Si", 0.1299, 0.3798, 0.0501], ["Si", 0.3682, 0.129, 0.04], ["Si", 0.1229, 0.881, 0.0425], ["Si", 0.3789, 0.6365, 0.0542], ["Si", 0.6269, 0.3742, 0.0435], ["Si", 0.8747, 0.12, 0.0449], ["Si", 0.6256, 0.8832, 0.0393], ["Si", 0.8796, 0.6341, 0.0418], ["Si", 0.9902, 0.2696, 0.0076], ["Si", 0.2666, 0.9778, 0.9929], ["Si", 0.9711, 0.7919, 0.9945], ["Si", 0.2719, 0.4997, 0.0103], ["Si", 0.4704, 0.2856, 0.9974], ["Si", 0.7704, 0.9932, 0.9915], ["Si", 0.4695, 0.7704, 0.0016], ["Si", 0.7818, 0.4757, 0.002], ["O", 0.196, 0.456, 0.8931], ["Hf", 0.7814, 0.5244, 0.644], ["Hf", 0.8322, 0.0564, 0.537], ["O", 0.2425, 0.6682, 0.5014], ["Hf", 0.3626, 0.4401, 0.6413], ["Hf", 0.4177, 0.5577, 0.9252], ["O", 0.9114, 0.0698, 0.7308], ["N", 0.171, 0.8847, 0.6569], ["O", 0.72, 0.6869, 0.6155], ["Hf", 0.5767, 0.9999, 0.8327], ["Si", 0.1056, 0.1153, 0.9215], ["O", 0.7332, 0.3448, 0.6625], ["O", 0.7254, 0.0852, 0.9511], ["O", 0.2642, 0.8459, 0.5663], ["O", 0.9442, 0.8428, 0.7627], ["O", 0.2034, 0.4091, 0.6844], ["O", 0.9967, 0.9459, 0.8379], ["O", 0.4465, 0.5546, 0.5981], ["O", 0.4963, 0.8367, 0.8504], ["Hf", 0.9198, 0.8578, 0.8962], ["Hf", 0.841, 0.7141, 0.7295], ["O", 0.8006, 0.7253, 0.8835], ["Hf", 0.7946, 0.8557, 0.6218], ["Hf", 0.9224, 0.7428, 0.5209], ["O", 0.7703, 0.9757, 0.8614], ["O", 0.0332, 0.3755, 0.8358], ["N", 0.8673, 0.3713, 0.4786], ["O", 0.2921, 0.7311, 0.7865], ["Si", 0.5474, 0.5881, 0.7261], ["O", 0.9496, 0.0235, 0.5969], ["Hf", 0.5471, 0.3995, 0.8302], ["O", 0.2437, 0.9331, 0.852], ["O", 0.6955, 0.9849, 0.7799], ["N", 0.9157, 0.809, 0.6743], ["Hf", 0.8749, 0.3687, 0.7988], ["N", 0.7407, 0.6919, 0.5137], ["Hf", 0.045, 0.6632, 0.6369], ["O", 0.4552, 0.0482, 0.8908], ["O", 0.6665, 0.1303, 0.7001], ["O", 0.7249, 0.5193, 0.9548], ["Hf", 0.6126, 0.6135, 0.5595], ["O", 0.4037, 0.9286, 0.6951], ["O", 0.9322, 0.5669, 0.6854], ["O", 0.0408, 0.7597, 0.9459], ["Hf", 0.8979, 0.4133, 0.549], ["O", 0.4229, 0.0627, 0.6104], ["O", 0.7373, 0.4483, 0.833], ["Hf", 0.2342, 0.3534, 0.8357], ["O", 0.1469, 0.2139, 0.8829], ["O", 0.5071, 0.5502, 0.5081], ["N", 0.3742, 0.1927, 0.7081], ["O", 0.985, 0.5658, 0.5039], ["O", 0.9298, 0.56, 0.7716], ["O", 0.689, 0.5845, 0.7045], ["O", 0.5111, 0.3162, 0.6416], ["Hf", 0.0712, 0.511, 0.7327], ["Hf", 0.1176, 0.9194, 0.5925], ["O", 0.8929, 0.3752, 0.9898], ["Hf", 0.2911, 0.7845, 0.718], ["O", 0.4517, 0.6954, 0.7121], ["O", 0.5522, 0.5759, 0.7812], ["O", 0.0573, 0.3404, 0.5604], ["O", 0.2114, 0.61, 0.6119], ["Hf", 0.8497, 0.2326, 0.7047], ["Hf", 0.7874, 0.1491, 0.892], ["O", 0.8451, 0.3206, 0.8992], ["N", 0.4733, 0.032, 0.7765], ["O", 0.1509, 0.6618, 0.7046], ["Hf", 0.7558, 0.5538, 0.8915], ["O", 0.4722, 0.0178, 0.5197], ["N", 0.7129, 0.4598, 0.5801], ["O", 0.1725, 0.9071, 0.7498], ["O", 0.6316, 0.9219, 0.6463], ["Hf", 0.1934, 0.266, 0.7262], ["O", 0.5052, 0.2374, 0.9471], ["Hf", 0.0192, 0.3631, 0.9034], ["N", 0.838, 0.2338, 0.5723], ["Hf", 0.0223, 0.2045, 0.6006], ["Hf", 0.034, 0.9392, 0.7066], ["O", 0.482, 0.4662, 0.7037], ["Hf", 0.1378, 0.8428, 0.8143], ["Hf", 0.6625, 0.2901, 0.5961], ["O", 0.058, 0.7329, 0.8601], ["O", 0.8641, 0.186, 0.8193], ["Si", 0.4053, 0.1645, 0.7652], ["N", 0.6184, 0.1975, 0.8616], ["O", 0.2988, 0.3212, 0.6], ["O", 0.9368, 0.5335, 0.604], ["O", 0.5083, 0.6688, 0.9631], ["N", 0.2119, 0.0173, 0.9409], ["N", 0.1095, 0.1107, 0.4789], ["N", 0.7166, 0.9423, 0.5641], ["Hf", 0.5921, 0.9617, 0.7184], ["O", 0.965, 0.5361, 0.9095], ["O", 0.2983, 0.2581, 0.5036], ["Hf", 0.3648, 0.1945, 0.5604], ["O", 0.2277, 0.5806, 0.9674], ["O", 0.4942, 0.7665, 0.5667], ["O", 0.5007, 0.2853, 0.7738], ["O", 0.5342, 0.2459, 0.554], ["O", 0.1891, 0.4205, 0.772], ["O", 0.272, 0.2042, 0.7887], ["Hf", 0.4271, 0.6676, 0.8285], ["Hf", 0.5695, 0.2937, 0.7059], ["N", 0.9395, 0.9226, 0.4992], ["N", 0.3221, 0.6897, 0.8893], ["O", 0.9909, 0.3236, 0.7408], ["O", 0.1378, 0.1101, 0.6945], ["N", 0.9806, 0.7758, 0.5842], ["O", 0.0619, 0.2323, 0.9591], ["N", 0.5546, 0.5433, 0.8788], ["O", 0.3694, 0.4824, 0.8253], ["O", 0.9677, 0.0611, 0.911], ["O", 0.4042, 0.2935, 0.869], ["O", 0.7452, 0.3299, 0.7484], ["Hf", 0.3208, 0.676, 0.5627], ["O", 0.3811, 0.4106, 0.9832], ["Hf", 0.8673, 0.0123, 0.797], ["Hf", 0.1328, 0.6295, 0.9089], ["Hf", 0.3004, 0.051, 0.6621], ["O", 0.7359, 0.15, 0.491], ["O", 0.1884, 0.0975, 0.5979], ["O", 0.3665, 0.8591, 0.4693], ["Si", 0.4923, 0.1935, 0.895], ["Hf", 0.3506, 0.893, 0.9026], ["O", 0.9694, 0.268, 0.657], ["Hf", 0.5371, 0.9383, 0.5805], ["N", 0.8635, 0.883, 0.9693], ["N", 0.3736, 0.8716, 0.9752], ["O", 0.6888, 0.8093, 0.7287]]}, "definitions": "The barrier for holes is the channel's valence edge less the insulator's, and that for electrons is the insulator's conduction edge less the channel's. By our own rule, the glass's valence edge passes over one filled level for every 20 anions, which in oxides usually puts it 0.2 to 0.7 eV under the highest, and with nitrogen can put it further. Its conduction edge passes over up to as many empty levels that are spread over fewer than ten atoms.", "run_times": ["r²SCAN and HSE06 on the channel's crystal in our DFT code (8 atoms): 26 s on 16 vCPUs (Intel Xeon).", "melt, quench and vibrations of the glass with PET-MAD, 6 runs (107 atoms): 871 to 2,624 s each on 4 vCPUs (AMD EPYC, Intel Xeon).", "r²SCAN relaxation of the glass in our DFT code, 6 runs (107 atoms): 244 to 1,054 s each on 16 vCPUs (AMD EPYC, Intel Xeon).", "levels of the glass in our DFT code, once with HSE06 and twice with dielectric-dependent PBE0, 6 runs (107 atoms): 476 to 722 s each on 16 vCPUs (AMD EPYC, Intel Xeon).", "melt and quench of the insulator on the channel with PET-MAD, 10 runs (218 atoms): 851 to 2,001 s each on 16 vCPUs (AMD EPYC, Intel Xeon).", "r²SCAN relaxation of the stack in our DFT code, 10 runs (218 atoms): 180 to 528 s each on 16 vCPUs (AMD EPYC, Intel Xeon)."]}